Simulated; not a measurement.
{"formula": "BaSrCu2S2F2", "space_group": "P4mm", "property": "relaxed structure and formation energy", "method": {"name": "r²SCAN", "program": "dft", "known_error": "On compounds other than oxides and halides in our tests, it missed measured formation enthalpies by 0.06 eV per atom and volumes by 1.6% on average. Its competing phases and elements may have used any of our builds. Put on one zero, their energies agreed within 0.13 meV per atom in nine of ten, but about one magnetic run in fifty ended in another state."}, "notes": ["A learned potential took the relaxation's first steps, and DFT finished it. No distortion of lower symmetry was looked for, except any that an order of spins or orbitals brings, so the crystal may be unstable against one.", "The hull is built from a list of measured and predicted phases of these elements, in the same method. Most of those were relaxed by a learned potential and then loosely by DFT, which in a few left the potential's cell as it was.", "In our tests the cohesive energies of 22 transition metals missed by 0.4 eV per atom on average, and a compound carries its elements' errors in proportion.", "A label such as S1 counts that element's sites, in the structure's order.", "Our list of phases has no other structure of this formula, so none was compared.", "r²SCAN puts Cu's and Ag's filled d levels too high, so such a compound's gap is typically 0.6 to 1.1 eV too narrow, and can close."], "structure": {"cell": {"a": 4.012, "c": 8.879}, "sites": [["Ba", "1a", 0, 0, 0], ["Sr", "1b", 0.5, 0.5, 0.3485], ["Cu", "2c", 0.5, 0, 0.6664], ["S", "1a", 0, 0, 0.5169], ["S", "1b", 0.5, 0.5, 0.8195], ["F", "2c", 0.5, 0, 0.1887]], "relaxed_in": "r²SCAN", "before_relaxation": {"source": "a calculated one from the Open Quantum Materials Database", "space_group": "P4mm", "cell": {"a": 4.01, "c": 8.843}, "sites": [["Ba", "1a", 0, 0, 0], ["Sr", "1b", 0.5, 0.5, 0.3517], ["Cu", "2c", 0.5, 0, 0.6684], ["S", "1a", 0, 0, 0.5187], ["S", "1b", 0.5, 0.5, 0.8241], ["F", "2c", 0.5, 0, 0.1909]]}}, "values": {"formation_energy_eV_per_atom": -2.289, "energy_above_hull_meV_per_atom": 8, "cohesive_energy_eV_per_atom": 4.7, "band_gap_eV": 2.02, "gap_is_direct": true, "least_direct_gap_eV": 2.02, "density_g_per_cm3": 5.28, "volume_Å3_per_atom": 17.86, "magnetic_order": "none", "dimensions_of_bonding": 3, "is_polar": true, "nearest_neighbours_Å": {"Cu–S": 2.41, "Sr–F": 2.46, "Ba–F": 2.61}, "neighbours": {"Ba": "4 F at 2.61 Å and 4 S at 3.26 Å [BaF₄S₄ square antiprism]", "Sr": "4 F at 2.46 Å and 4 S at 3.21 Å", "Cu": "4 S (2 at 2.41 and 2 at 2.42 Å) and 4 Cu at 2.84 Å [CuS₄ tetrahedron]", "S1": "4 Cu at 2.41 Å and 4 Sr at 3.21 Å", "S2": "4 Cu at 2.42 Å and 4 Ba at 3.26 Å", "F": "2 Sr at 2.46 Å and 2 Ba at 2.61 Å"}, "shortest_distances_of_other_pairs_Å": {"Sr–Cu": 3.46, "Ba–Cu": 3.58}, "lowest_mixture_of_other_formulas": [{"formula": "BaCu2S2", "space_group": "P2_1/c", "share_of_atoms": 0.625, "formation_energy_eV_per_atom": -1.13, "structure_is_from": "our own calculations"}, {"formula": "SrF2", "space_group": "Fm-3m", "share_of_atoms": 0.375, "formation_energy_eV_per_atom": -4.24, "structure_is_from": "the Materials Project"}], "energy_above_that_mixture_meV_per_atom": 8}, "notes_on_the_results": {"notes": ["Through its 4 S and 4 F, Ba shares faces with 4 Ba, edges with 4 Sr and 4 Cu, and corners with 4 Ba and 8 Cu. Through its 4 S and 4 F, Sr shares faces with 4 Sr, edges with 4 Ba and 4 Cu, and corners with 4 Sr and 8 Cu. Through its 4 S, Cu shares edges with 2 Ba, 2 Sr and 4 Cu, and corners with 4 Ba, 4 Sr and 4 Cu (Cu–S–Cu 112 to 113°).", "The formation energy is relative to bcc Ba, fcc Sr (ferromagnetic in r²SCAN, unlike the real metal; the moments lower that metal by about 8 meV per Sr atom), fcc Cu, orthorhombic S₈ and F₂ molecules.", "The BaCu₂S₂ in the mixture lies 10 meV per atom below a measured form, which is in space group Pnma (COD 1521193).", "No moments survive from a start with parallel spins.", "The band gap is direct, at Γ."]}, "run_times": {"relaxation_and_ground_state": ["The learned potential PET-MAD, first guess at the structure, which DFT may not use (8 atoms): 12 s on 4 vCPUs (AMD EPYC).", "r²SCAN single point, 2 runs (8 atoms): 11 s (294 k-points) and 13 s (64 k-points, spin-polarised) on 4 vCPUs (AMD EPYC).", "r²SCAN relaxation (8 atoms, 64 k-points, 5 steps): 11 s on 4 vCPUs (AMD EPYC).", "r²SCAN single point with band energies, 2 runs (8 atoms, 64 k-points): 6 s (bands at 3 k-points) and 15 s (bands at 63 k-points) on 4 vCPUs (AMD EPYC).", "Together these used 4.5 vCPU-minutes."]}}